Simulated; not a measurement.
{"formula": "Nb6WMo", "space_group": "Amm2", "property": "relaxed structure and formation energy", "method": {"name": "r²SCAN", "program": "dft", "known_error": "On alloys and other crystals with few anions or none in our tests, it missed measured formation enthalpies by 0.05 eV per atom and volumes by 1.5% on average. Its competing phases and elements may have used any of our builds. Put on one zero, their energies agreed within 0.13 meV per atom in nine of ten, but about one magnetic run in fifty ended in another state."}, "notes": ["A learned potential took the relaxation's first steps, and DFT finished it. No distortion of lower symmetry was looked for, except any that an order of spins or orbitals brings, so the crystal may be unstable against one.", "The values with spin–orbit coupling rest on a further run, with no atom moved. All the others leave it out.", "The hull is built from a list of measured and predicted phases of these elements, in the same method. Most of those were relaxed by a learned potential and then loosely by DFT, which in a few left the potential's cell as it was.", "In our tests the cohesive energies of 22 transition metals missed by 0.4 eV per atom on average, and a compound carries its elements' errors in proportion.", "The states at the Fermi level are averaged over about 0.1 eV.", "A label such as Nb1 counts that element's sites, in the structure's order.", "The formation energy is relative to bcc Nb, bcc W and bcc Mo.", "Our list of phases has no other structure of this formula, so none was compared."], "structure": {"cell": {"a": 4.673, "b": 6.535, "c": 9.088}, "sites": [["Nb", "2a", 0, 0, 0], ["Nb", "2b", 0.5, 0, 0.2479], ["Nb", "4d", 0, 0.2451, 0.7481], ["Nb", "4e", 0.5, 0.2462, 0.498], ["W", "2a", 0, 0, 0.4968], ["Mo", "2b", 0.5, 0, 0.7475]], "relaxed_in": "r²SCAN", "before_relaxation": {"source": "a calculated one from the Alexandria database", "space_group": "Amm2", "cell": {"a": 4.647, "b": 6.566, "c": 9.206}, "sites": [["Nb", "2a", 0, 0, 0], ["Nb", "2b", 0.5, 0, 0.2477], ["Nb", "4d", 0, 0.2447, 0.7481], ["Nb", "4e", 0.5, 0.246, 0.498], ["W", "2a", 0, 0, 0.4969], ["Mo", "2b", 0.5, 0, 0.7475]]}}, "values": {"formation_energy_eV_per_atom": -0.033, "energy_above_hull_meV_per_atom": 19, "cohesive_energy_eV_per_atom": 6.56, "band_gap_eV": 0.0, "states_at_fermi_level_per_eV_per_atom": 1.03, "unenhanced_sommerfeld_coefficient_mJ_per_K2_per_mol_of_atoms": 2.43, "density_g_per_cm3": 10.02, "volume_Å3_per_atom": 17.35, "magnetic_order": "none", "formation_energy_with_spin_orbit_eV_per_atom": -0.03, "band_gap_with_spin_orbit_eV": 0.0, "states_at_fermi_level_with_spin_orbit_per_eV_per_atom": 1.03, "dimensions_of_bonding": 3, "is_polar": true, "nearest_neighbours_Å": {"Nb–Mo": 2.78, "Nb–Nb": 2.78, "Nb–W": 2.79}, "neighbours": {"Nb1": "10 Nb (8 at 2.79 to 2.87 and 2 at 3.25 Å), 2 W at 3.27 Å and 2 Mo at 3.27 Å", "Nb2": "10 Nb (8 at 2.78 to 2.87 and 2 at 3.25 Å), 2 W at 3.25 Å and 2 Mo at 3.27 Å", "Nb3": "2 W at 2.79 and 2.81 Å, 10 Nb at 2.79 to 3.33 Å and 2 Mo at 2.83 Å", "Nb4": "2 Mo at 2.78 and 2.82 Å, 10 Nb (4 at 2.78 to 2.87 and 6 at 3.22 to 3.32 Å) and 2 W at 2.84 Å", "W": "12 Nb (8 at 2.79 to 2.84 and 4 at 3.25 to 3.27 Å) and 2 Mo at 3.26 Å", "Mo": "12 Nb (8 at 2.78 to 2.83 and 4 at 3.27 Å) and 2 W at 3.26 Å"}, "lowest_mixture_of_other_formulas": [{"formula": "Nb2Mo", "space_group": "I4/mmm", "share_of_atoms": 0.375, "formation_energy_eV_per_atom": -0.1, "structure_is_from": "Alexandria"}, {"formula": "Nb", "share_of_atoms": 0.375}, {"formula": "NbW", "space_group": "Fd-3m", "share_of_atoms": 0.25, "formation_energy_eV_per_atom": -0.058, "structure_is_from": "OQMD"}], "energy_above_that_mixture_meV_per_atom": 19}, "notes_on_the_results": {"notes": ["No lower state came from starting with parallel or opposed spins."]}, "run_times": {"relaxation_and_ground_state": ["The learned potential PET-MAD, first guess at the structure, which DFT may not use (8 atoms): 9 s on 4 vCPUs (Intel Xeon).", "r²SCAN single point, 18 runs (8 atoms): from 12 s (240 k-points, light settings) to 39 s (672 k-points) on 4 vCPUs, summing to 6.9 min.", "r²SCAN single point, 4 runs (16 atoms, spin-polarised, light settings): from 15 s to 28 s (both of those: 120 k-points) on 16 vCPUs (AMD EPYC), summing to 82 s.", "r²SCAN relaxation, 2 runs (8 atoms): 11 s (256 k-points, 6 steps) and 22 s (672 k-points, 7 steps) on 16 vCPUs (AMD EPYC).", "r²SCAN single point with band energies (8 atoms, 336 k-points, bands at 260 k-points): 14 s on 16 vCPUs (AMD EPYC).", "r²SCAN single point with density of states (8 atoms, 216 k-points, 1,728-point k-mesh for the density of states): 14 s on 16 vCPUs (AMD EPYC).", "r²SCAN+SOC single point with density of states (8 atoms, 216 k-points, 1,728-point k-mesh for the density of states): 34 s on 16 vCPUs (AMD EPYC).", "Together these used 75 vCPU-minutes."]}}